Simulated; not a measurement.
{"formula": "KInS2", "space_group": "C2/c", "property": "effective masses", "method": {"name": "r²SCAN+rVV10 without spin–orbit coupling or phonons, as the bare bands' conductivity masses, averaged over each edge's carriers at 300 K", "program": "The DFT code and BoltzTraP2 26.3.1", "known_error": "In our tests against HSE06 with spin–orbit coupling, r²SCAN's mean masses were 8% off for the electrons of 12 semiconductors and 13% off for the holes of nine, which were mostly too light."}, "notes": ["A carrier's mass is the harmonic mean over directions.", "The distance to the next band is the least at one k-point, among the states within 0.1 eV of the edge.", "Spin–orbit coupling on its heavy atoms can change the masses markedly.", "The remaining notes are on the crystal's structure and ground state.", "The gap in r²SCAN+rVV10 is typically 20 to 30% too narrow, by our tests."], "values": {"electron_mass_mₑ": 0.32, "electron_masses_by_direction_mₑ": {"at 3° from a": 0.29, "along b": 0.3, "at 3° from the normal to the ab plane": 0.4}, "electron_density_of_states_mass_mₑ": 0.31, "effective_density_of_conduction_states_at_300_K_per_cm3": 4.4e+18, "conduction_bottom_at": "Γ", "distance_to_the_next_conduction_band_eV": 0.55, "hole_mass_mₑ": 2.8, "hole_masses_by_direction_mₑ": {"along b": 1.9, "along a": 2.0, "normal to the ab plane": 20}, "hole_density_of_states_mass_mₑ": 6.5, "effective_density_of_valence_states_at_300_K_per_cm3": 4.1e+20, "valence_top_at": "Γ", "distance_to_the_next_valence_band_eV": 0.0}, "structure": {"cell": {"a": 10.991, "b": 10.99, "c": 14.999, "beta": 101.72}, "sites": [["K", "8f", 0.0412, 0.1966, 0.3819], ["K", "8f", 0.2089, 0.4506, 0.1195], ["In", "8f", 0.0992, 0.1827, 0.6549], ["In", "8f", 0.1497, 0.4309, 0.8479], ["S", "4e", 0, 0.4336, 0.25], ["S", "4e", 0, 0.9536, 0.25], ["S", "8f", 0.0443, 0.3146, 0.9494], ["S", "8f", 0.2008, 0.0627, 0.5522], ["S", "8f", 0.2387, 0.1959, 0.2447]], "relaxed_in": "r²SCAN+rVV10", "starting_structure": "a measured one from the Crystallography Open Database"}, "ground_state": {"method": "r²SCAN+rVV10", "program": "dft", "energy_above_hull_meV_per_atom": 0, "magnetic_order": "none"}, "run_times": {"this_property": ["r²SCAN+rVV10 single point with band energies, 7 runs (32 atoms, 16 k-points): from 10 s (bands at 1 k-point) to 2.5 min (bands at 320 k-points) on 16 vCPUs (AMD EPYC), summing to 7.4 min.", "BoltzTraP2, band interpolation and Boltzmann transport (32 atoms, 17 bands, 520 irreducible k-points): 14 s on 4 vCPUs (AMD EPYC).", "Together these used 2.0 vCPU-hours."]}}